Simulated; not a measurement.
{"property": "hyperfine couplings of a paramagnetic defect, as ESR and ENDOR would see them", "host": "Hf₀.₅Zr₀.₅O₂ in hafnia's polar orthorhombic form, with Hf and Zr in alternate (001) planes", "formula": "HfZrO4", "defect": "La on a site of Zr next to Ti on a site of Hf", "symbol": "La_Zr–Ti_Hf", "charge": 0, "spin_S": "1/2", "method": "Every coupling is calculated by DFT, and not measured, in the plane-wave PAW program VASP 6.6.1 (a patched build), with the tensors as in Szász, Hornos, Marsman and Gali (Phys. Rev. B 88, 075202). Each is under its method's name: the screened hybrid HSE06; DD-PBE0, an unscreened hybrid with a share of 1/ε∞ = 0.205 of exact exchange (with ε∞ from r²SCAN in our DFT code); the meta-GGA r²SCAN; or the GGA PBEsol. With less exact exchange a trapped carrier tends to spread further. The cell has 144 sites, on r²SCAN's lattice from our DFT code, with the Γ point alone, a cutoff of 400 eV and the PAW files Hf_sv, La_GW, O, Ti_sv and Zr_sv_GW. The starting structure and the spin came from an earlier search over sites, shapes and spins, in r²SCAN and HSE06 in our DFT code. HSE06 relaxed it at that spin, aiming at forces under 0.05 eV/Å. Each method was then made self-consistent at that one structure and spin, from HSE06's orbitals. The contact term includes VASP's perturbative term for the core's polarisation at O and Ti, which VASP finds with a GGA's potential in every method. It leaves out the frozen core's polarisation at Hf, La and Zr. No quadrupole coupling is given for La and Hf, as the field gradient there depends too much on the PAW file or on spin–orbit coupling. The calculation is scalar-relativistic, with no spin–orbit coupling, and so has no g shift and no orbital term. It has no vibrations either. Nuclear spins, moments and abundances are from EasySpin's table, after Stone (IAEA INDC(NDS)-0658 and 0650).", "lab_check": "For nuclei other than transition-metal guests' own, the method passed its check against 73 measured couplings of 45 centres: HSE06's median error in a coupling's size was 7%, with 65 within 30%. DD-PBE0's was 7%, r²SCAN's 10% and PBEsol's 19%. HSE06's median error in 16 measured quadrupole couplings' sizes was 8%, and 58 of 71 centres had the point group of their source's model. Signs weren't checked, and many of the measured values were read from abstracts or from others' tables. Another 8 measured centres have no finished calculation.", "known_error": "In tests in HSE06 on a few centres, the largest coupling of the atom with the most spin changed by up to 7% in a cell twice as large (5 centres, in SiC, AlN, Si₃N₄ and HfO₂), by up to 3% with a higher cutoff and finer grids (9 centres), and by under 1% when relaxed further (10). In the first two of those tests, weaker couplings changed by up to 11% and 6%. All of those were at the Γ point. For five more centres in smaller cells of InGaZnO₄, In₂O₃ and ZnO, three of them at a mean-value point, the higher cutoff and finer grids changed none by over 4%. In narrower gaps the spin reaches further, and the errors are larger: for Se⁺ in Si, in PBEsol, 512 sites on a mesh changed the nearest Si's coupling by about 20%, and a weaker one by over a factor of two. Each PAW file was tested on a few small radicals or free ions, against all-electron X2C in PySCF in the same functional, with the coupling's operator by our own code. Each isotope below has VASP's error in a for the worst test with s-like spin, and for the worst with pure p or d spin, whose a comes from polarisation alone, where there was such a test. Those errors are percentages of the all-electron HSE06 value, and a positive one lies on the side away from zero. With p or d spin, much of r²SCAN's and PBEsol's difference from HSE06 in a is this error in the core's treatment, so b and the atoms' spins compare the functionals more fairly. The field gradients weren't tested in that way. Quadrupole couplings of B, Zn, Ga, Ge and In may be somewhat off. Searching 61 defects again, with three times the random moves, found a lower state at 7 of their 183 stable charges (4%).", "definitions": "Couplings are for H = S·A·I, with the state's whole spin S, and include the sign of the isotope's magnetic moment. The isotropic part a is the contact term. The axial part b is half of the dipolar principal value of largest size, so an axial tensor has a + 2b along its axis and a − b across it. At g = 2, 28.0 MHz splits a line by 1 mT. Vzz is the electric field gradient's principal value of largest size, and η is |Vxx − Vyy|/|Vzz|. In the methods other than HSE06, b and Vzz are from the principal values whose axes lie nearest to HSE06's. An atom's spin is the net spin, in electrons, of all the space that is nearer to it than to any other atom, so a vacancy's is shared among its neighbours. The parts by angular momentum are those within its PAW sphere, which misses much of a diffuse orbital and can take in some of a neighbour's. Places are in Å from the defect's middle. They and the axes are in the Cartesian frame of the primitive cell below. A small v is a vacancy.", "notes": ["The search met a lower state, at this charge or another, in which the host had rearranged further or another defect had formed. That state wasn't taken as a start.", "A small a of Zr is rough, and wasn't used in finding the point group. The couplings were calculated with VASP's fine grid doubled. "], "structure_in_HSE06": {"in_words": "One La lies on a 7-fold site of Zr, with 8 O at 2.31 to 2.82 Å. One Ti lies on a 7-fold site of Hf, with 7 O at 1.82 to 2.59 Å. Those two atoms are 3.71 Å apart.", "atoms_as_element_x_y_z_spin": ["La -0.06 1.25 1.36 0.02", "Ti 0.06 -1.25 -1.36 -0.03", "O -0.72 0.31 -1.88 0.01", "O 0.77 -0.75 0.35 0.40", "O 1.13 -2.55 -2.38 0.01", "O -1.17 -2.29 -0.06 0.00", "O -1.45 -2.24 -2.50 0.00", "O 1.81 -0.19 -1.99 0.00", "O 1.30 2.56 2.70 0.00", "O -2.07 0.35 0.53 0.00", "O -0.84 0.36 3.41 0.00", "O 1.50 2.54 -0.01 0.00", "O -1.32 2.86 0.01 0.00", "O -1.47 2.82 2.68 0.01", "O 1.49 -2.75 0.20 0.53", "O 1.76 -0.13 3.01 0.00"]}, "spin_on_all_atoms_by_element": {"HSE06": {"Hf": 0.0, "La": 0.02, "O": 1.03, "Ti": -0.03, "Zr": -0.02}, "DD-PBE0": {"Hf": 0.0, "La": 0.02, "O": 1.03, "Ti": -0.02, "Zr": -0.02}, "r²SCAN": {"Hf": 0.0, "La": 0.02, "O": 1.03, "Ti": -0.02, "Zr": -0.02}, "PBEsol": {"Hf": 0.0, "La": 0.02, "O": 1.01, "Ti": -0.02, "Zr": -0.01}}, "isotopes": {"¹³⁹La": {"I": "7/2", "γ/2π_MHz/T": 6.061, "Q_barn": 0.2, "natural_abundance_percent": 99.91, "tests_on_radicals": {"with pure d spin": "none", "with s-like spin": {"all_electron_a_in_HSE06_MHz": 2920, "VASP's_error_percent": {"HSE06": -8, "r²SCAN": -11, "PBEsol": -17}}, "VASP's_error_in_b_in_HSE06_percent": -2}}, "⁴⁷Ti": {"I": "5/2", "γ/2π_MHz/T": -2.404, "Q_barn": 0.302, "natural_abundance_percent": 7.44, "tests_on_radicals": {"with pure d spin": {"all_electron_a_in_HSE06_MHz": 54.8, "VASP's_error_percent": {"HSE06": 21, "r²SCAN": -7}}, "with s-like spin": {"all_electron_a_in_HSE06_MHz": -40.1, "VASP's_error_percent": {"HSE06": -18, "r²SCAN": 28, "PBEsol": -20}}, "VASP's_error_in_b_in_HSE06_percent": 6}}, "¹⁷O": {"I": "5/2", "γ/2π_MHz/T": -5.774, "Q_barn": -0.0256, "natural_abundance_percent": 0.038, "tests_on_radicals": {"with s-like spin": {"all_electron_a_in_HSE06_MHz": -275, "VASP's_error_percent": {"HSE06": 3, "r²SCAN": 15, "PBEsol": 6}}, "with pure p spin": {"all_electron_a_in_HSE06_MHz": -58.8, "VASP's_error_percent": {"HSE06": 5, "r²SCAN": 69, "PBEsol": 19}}, "VASP's_error_in_b_in_HSE06_percent": 2}}, "⁹¹Zr": {"I": "5/2", "γ/2π_MHz/T": -3.975, "Q_barn": -0.176, "natural_abundance_percent": 11.22, "tests_on_radicals": {"with pure d spin": {"all_electron_a_in_HSE06_MHz": 241, "VASP's_error_percent": {"HSE06": 16, "r²SCAN": 58}}, "with s-like spin": {"all_electron_a_in_HSE06_MHz": -255, "VASP's_error_percent": {"HSE06": -12, "r²SCAN": -9, "PBEsol": -10}}, "VASP's_error_in_b_in_HSE06_percent": 0}}, "¹⁷⁷Hf": {"I": "7/2", "γ/2π_MHz/T": 1.728, "Q_barn": 3.37, "natural_abundance_percent": 18.6, "tests_on_radicals": {"with pure d spin": "none", "with s-like spin": {"all_electron_a_in_HSE06_MHz": 511, "VASP's_error_percent": {"HSE06": 10, "r²SCAN": 10, "PBEsol": 12}}, "VASP's_error_in_b_in_HSE06_percent": -7}}}, "about_the_shells": "No symmetry was imposed on the runs. The approximate point group has those of the crystal's operations that keep the nearby atoms within 0.07 Å (0.2 Å in a flexible network, if its bonds match), and the main spins and their couplings within 15%, in HSE06 or on a mesh if one was run. Spins and tensors are averaged over it, since the supercell and its k-point often have less symmetry than the defect. Where they split like nuclei by more than that, the group found is too low. A shell is the nuclei of one element that lie about as far from the defect's middle and whose principal values match within about 5% of the largest, by symmetry or by chance. Its values are their mean, and its place, neighbours and axis are those of one of them. Only the defect's own atoms, those with the most spin and the most strongly coupled are given, and none that lies nearly as close to the defect's image in the next cell. The values are for one frozen structure, whose spin can be gathered on fewer atoms than ESR finds. A real centre that hops or tunnels between like distortions shows their average, and one on another of the host's sites may differ.", "approximate_point_group": "C1", "shells": [{"nucleus": "¹³⁹La", "count": 1, "role": "the defect's own", "place_Å": "-0.06 1.25 1.36", "from_the_nearest_atom_with_the_most_spin_Å": 4.44, "neighbours": "8 O at 2.31 to 2.82 Å", "spin_on_each_atom": {"HSE06": 0.017, "DD-PBE0": 0.018, "r²SCAN": 0.019, "PBEsol": 0.021}, "spin_in_its_sphere_in_HSE06": {"s": 0.002, "p": 0.01, "d": 0.004, "f": 0.002}, "isotropic_a_MHz": {"HSE06": 65.2, "DD-PBE0": 63.4, "r²SCAN": 72.5, "PBEsol": 43.2}, "axial_b_MHz": {"HSE06": 26.4, "DD-PBE0": 26.9, "r²SCAN": 28.7, "PBEsol": 30.7}, "principal_values_in_HSE06_MHz": [118, 39.0, 38.6], "axis_of_b_in_HSE06": "-0.31 0.78 0.55"}, {"nucleus": "⁴⁷Ti", "count": 1, "role": "the defect's own", "place_Å": "0.06 -1.25 -1.36", "from_the_nearest_atom_with_the_most_spin_Å": 2.59, "neighbours": "7 O at 1.82 to 2.59 Å", "spin_on_each_atom": {"HSE06": -0.026, "DD-PBE0": -0.024, "r²SCAN": -0.022, "PBEsol": -0.016}, "spin_in_its_sphere_in_HSE06": {"s": -0.001, "p": -0.002, "d": -0.024}, "isotropic_a_MHz": {"HSE06": 2.17, "DD-PBE0": 1.91, "r²SCAN": 2.75, "PBEsol": 0.86}, "core's_part_of_a_in_HSE06_MHz": -1.33, "axial_b_MHz": {"HSE06": 0.28, "DD-PBE0": 0.26, "r²SCAN": 0.21, "PBEsol": 0.13}, "principal_values_in_HSE06_MHz": [2.73, 1.89, 1.87], "axis_of_b_in_HSE06": "-0.56 0.81 -0.17", "quadrupole_coupling_eQVzz/h_MHz": {"HSE06": -23.9, "DD-PBE0": -23.9, "r²SCAN": -24.1, "PBEsol": -23.9}, "η_in_HSE06": 0.68}, {"nucleus": "¹⁷O", "count": 1, "role": "the one with the most spin in HSE06", "place_Å": "1.49 -2.75 0.20", "neighbours": "1 O at 2.13 Å, 1 Hf at 2.14 Å, 2 Zr at 2.17 to 2.22 Å and 1 Ti at 2.59 Å", "spin_on_each_atom": {"HSE06": 0.533, "DD-PBE0": 0.521, "r²SCAN": 0.492, "PBEsol": 0.441}, "spin_in_its_sphere_in_HSE06": {"s": 0.012, "p": 0.459}, "isotropic_a_MHz": {"HSE06": -68.1, "DD-PBE0": -62.7, "r²SCAN": -90.0, "PBEsol": -42.7}, "core's_part_of_a_in_HSE06_MHz": 74.8, "axial_b_MHz": {"HSE06": -86.6, "DD-PBE0": -84.8, "r²SCAN": -80.3, "PBEsol": -69.9}, "principal_values_in_HSE06_MHz": [-241, 19.0, 17.9], "axis_of_b_in_HSE06": "-0.43 0.87 -0.23", "quadrupole_coupling_eQVzz/h_MHz": {"HSE06": -8.4, "DD-PBE0": -8.17, "r²SCAN": -7.44, "PBEsol": -6.27}, "η_in_HSE06": 0.16}, {"nucleus": "¹⁷O", "count": 1, "place_Å": "0.77 -0.75 0.35", "from_the_nearest_atom_with_the_most_spin_Å": 2.13, "neighbours": "1 Ti at 1.92 Å, 1 O at 2.13 Å, 1 Zr at 2.13 Å and 1 La at 2.39 Å", "spin_on_each_atom": {"HSE06": 0.404, "DD-PBE0": 0.401, "r²SCAN": 0.388, "PBEsol": 0.361}, "spin_in_its_sphere_in_HSE06": {"s": 0.01, "p": 0.351}, "isotropic_a_MHz": {"HSE06": -56.6, "DD-PBE0": -52.2, "r²SCAN": -71.5, "PBEsol": -36.6}, "core's_part_of_a_in_HSE06_MHz": 57.5, "axial_b_MHz": {"HSE06": -66.1, "DD-PBE0": -65.4, "r²SCAN": -63.2, "PBEsol": -56.6}, "principal_values_in_HSE06_MHz": [-189, 9.73, 9.2], "axis_of_b_in_HSE06": "-0.25 0.97 0.07", "quadrupole_coupling_eQVzz/h_MHz": {"HSE06": -6.41, "DD-PBE0": -6.31, "r²SCAN": -5.86, "PBEsol": -5.25}, "η_in_HSE06": 0.81}, {"nucleus": "¹⁷O", "count": 1, "place_Å": "3.30 -4.60 0.59", "from_the_nearest_atom_with_the_most_spin_Å": 2.62, "neighbours": "2 Zr at 2.05 to 2.18 Å and 1 Hf at 2.11 Å", "spin_on_each_atom": {"HSE06": 0.042, "DD-PBE0": 0.045, "r²SCAN": 0.057, "PBEsol": 0.068}, "spin_in_its_sphere_in_HSE06": {"s": 0.001, "p": 0.037}, "isotropic_a_MHz": {"HSE06": -6.86, "DD-PBE0": -6.44, "r²SCAN": -9.65, "PBEsol": -4.6}, "core's_part_of_a_in_HSE06_MHz": 6.18, "axial_b_MHz": {"HSE06": -7.38, "DD-PBE0": -7.77, "r²SCAN": -9.51, "PBEsol": -10.7}, "principal_values_in_HSE06_MHz": [-21.6, 0.64, 0.4], "axis_of_b_in_HSE06": "0.71 -0.69 -0.16", "quadrupole_coupling_eQVzz/h_MHz": {"HSE06": 1.13, "DD-PBE0": 1.04, "r²SCAN": 0.75, "PBEsol": 0.46}, "η_in_HSE06": 0.92}, {"nucleus": "⁹¹Zr", "count": 1, "place_Å": "2.55 -1.28 1.39", "from_the_nearest_atom_with_the_most_spin_Å": 2.17, "neighbours": "7 O at 2.03 to 2.29 Å", "spin_on_each_atom": {"HSE06": -0.016, "DD-PBE0": -0.015, "r²SCAN": -0.014, "PBEsol": -0.011}, "spin_in_its_sphere_in_HSE06": {"s": -0.003, "p": -0.001, "d": -0.011}, "isotropic_a_MHz": {"HSE06": 13.2, "DD-PBE0": 12.3, "r²SCAN": 11.1, "PBEsol": 9.2}, "axial_b_MHz": {"HSE06": -0.49, "DD-PBE0": -0.47, "r²SCAN": -0.46, "PBEsol": -0.48}, "principal_values_in_HSE06_MHz": [13.9, 13.6, 12.2], "axis_of_b_in_HSE06": "0.93 -0.16 -0.32", "quadrupole_coupling_eQVzz/h_MHz": {"HSE06": 34.9, "DD-PBE0": 34.9, "r²SCAN": 34.6, "PBEsol": 34.5}, "η_in_HSE06": 0.23}, {"nucleus": "¹⁷O", "count": 1, "place_Å": "0.66 -5.29 0.61", "from_the_nearest_atom_with_the_most_spin_Å": 2.71, "neighbours": "2 Zr at 2.04 to 2.17 Å and 1 Hf at 2.13 Å", "spin_on_each_atom": {"HSE06": 0.017, "DD-PBE0": 0.019, "r²SCAN": 0.023, "PBEsol": 0.029}, "spin_in_its_sphere_in_HSE06": {"p": 0.016}, "isotropic_a_MHz": {"HSE06": -2.24, "DD-PBE0": -2.04, "r²SCAN": -3.19, "PBEsol": -1.21}, "core's_part_of_a_in_HSE06_MHz": 2.63, "axial_b_MHz": {"HSE06": -3.34, "DD-PBE0": -3.5, "r²SCAN": -4.18, "PBEsol": -4.74}, "principal_values_in_HSE06_MHz": [-8.92, 1.14, 1.06], "axis_of_b_in_HSE06": "0.49 0.83 -0.29", "quadrupole_coupling_eQVzz/h_MHz": {"HSE06": 1.54, "DD-PBE0": 1.48, "r²SCAN": 1.33, "PBEsol": 1.17}, "η_in_HSE06": 0.7}, {"nucleus": "¹⁷⁷Hf", "count": 1, "place_Å": "2.82 -3.63 -1.23", "from_the_nearest_atom_with_the_most_spin_Å": 2.14, "neighbours": "7 O at 2.01 to 2.32 Å", "spin_on_each_atom": {"HSE06": -0.001, "DD-PBE0": 0.0, "r²SCAN": -0.002, "PBEsol": 0.0}, "spin_in_its_sphere_in_HSE06": {"p": 0.001, "d": -0.002}, "isotropic_a_MHz": {"HSE06": -3.42, "DD-PBE0": -3.41, "r²SCAN": -5.56, "PBEsol": -5.46}, "axial_b_MHz": {"HSE06": 2.31, "DD-PBE0": 2.31, "r²SCAN": 2.2, "PBEsol": 2.22}, "principal_values_in_HSE06_MHz": [-5.96, -5.5, 1.19], "axis_of_b_in_HSE06": "0.75 -0.13 -0.65"}], "agreement_between_methods": {"about": "Each is against HSE06. The overlap is 1 − Σ|s − s′|/Σ(|s| + |s′|) over all atoms, and is 1 where their spins are the same. The counts and the mean are over the shells above that have a principal value of 5 MHz or more in HSE06, and the mean is of the changes' sizes, in the principal value whose axis lies nearest to that of HSE06's largest. DD-PBE0 has nearly HSE06's share of exact exchange in this host, so their agreement is little test.", "DD-PBE0": {"overlap_of_the_atoms'_spins": 0.99, "shells_with_the_same_sign_of_a": "7 of 7", "same_strongest_shell": true, "mean_change_in_the_largest_principal_value_percent": 3}, "r²SCAN": {"overlap_of_the_atoms'_spins": 0.95, "shells_with_the_same_sign_of_a": "7 of 7", "same_strongest_shell": true, "mean_change_in_the_largest_principal_value_percent": 19}, "PBEsol": {"overlap_of_the_atoms'_spins": 0.88, "shells_with_the_same_sign_of_a": "7 of 7", "same_strongest_shell": true, "mean_change_in_the_largest_principal_value_percent": 22}}, "host_crystal": {"space_group": "Pc", "primitive_cell_Å": ["0.0000 5.0511 0.0000", "-0.0077 0.0000 5.0781", "5.2654 0.0000 -0.0080"], "supercell_matrix": [[-2, 1, -1], [1, -2, -1], [-1, -2, 1]], "nearest_image_Å": 12.5}, "run_times": ["a rough start in PBEsol or PBEsol+U, an HSE06 relaxation, and the couplings in HSE06 and then in the three other methods, in VASP (144 atoms): 9,196 s on 16 vCPUs (AMD EPYC)."]}